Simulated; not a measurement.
{"formula": "Sc2O3", "space_group": "Ia-3", "property": "barrier to an ion's migration", "of": {"ion": "O", "charge": -2, "mechanism": "vacancy", "path": "the easiest"}, "method": {"name": "HSE06 in a supercell, on paths from nudged elastic bands in the learned potential PET-MAD", "program": "Our DFT code, with UPET 0.3.1 and ASE 3.30 for the paths", "known_error": "In our tests on 21 barriers of charged defects in insulators, nearly all of them vacancies, HSE06 missed the measured one by 0.16 eV on average and was too low in 17, where r²SCAN missed by 0.13 eV."}, "notes": ["The barrier is the least energy, above the lowest form of one isolated vacancy, at which the hops that were found join into an endless path. The energy to make the vacancy, its binding to other defects, and zero-point motion are left out.", "The supercell has 80 atoms and repeats every 9.8 Å, with the crystal's lattice held. The vacancy is made by removing O²⁻, against a uniform background charge, so no polaron goes with it. The lattice is r²SCAN's, and HSE06's own could give another barrier. The potential has no notion of charge, so its own energies may be those of another charge.", "HSE06 samples the supercell's whole zone with one special k-point.", "Fixed settings of the search for hops, unless a run says otherwise: BFGS relaxes the defect's forms to 0.015 eV/Å or for 150 steps, whichever comes first. A band starts with 5 to 9 images between its ends, and has springs of 1 eV/Å² and the improved tangent. FIRE moves it to 0.3 eV/Å or for 25 steps, and then, with its top image climbing and looser limits for the others, to 0.04 eV/Å or for 80 steps. A band that passes a resting place is split there. A top image that hasn't settled is then moved on its own, by BFGS. A hop is given up if its ends relax to other places, if over 0.12 eV/Å is left on its top image, or if an atom jumps over 2.2 Å between images. In a larger cell BFGS relaxes each form and saddle to 0.01 eV/Å or for 110 steps, with a saddle kept from moving along its band. Any band still running 120 minutes into the search is stopped, and so is any relaxation at 180 minutes.", "Fixed settings of DFT's correction of a hop: it takes up to 10 quasi-Newton steps, which start from the potential's force constants and move no atom over 0.2 Å. They end once the next is predicted to change the energy by under 0.02 eV, or 0.06 after the last that is allowed, and that change is added. A saddle whose first forces reach 0.15 eV/Å (rms) is also tested by a step off it, if any step is left. HSE06 takes its own such steps after the semilocal functional's, from that one's geometry and force constants wherever it has settled the cell.", "The remaining notes are on the crystal's structure and ground state.", "The gap in r²SCAN is typically 20 to 30% too narrow, by our tests."], "caution": "Some of these results are doubtful; see the notes after them.", "structure": {"cell": {"a": 9.836}, "sites": [["Sc", "8a", 0, 0, 0], ["Sc", "24d", 0.2859, 0, 0.25], ["O", "48e", 0.0955, 0.1415, 0.6312]], "relaxed_in": "r²SCAN", "starting_structure": "a measured one from the Crystallography Open Database"}, "values": {"barrier_eV": 0.94, "path_crosses_the_crystal": "in all three directions", "hops_calculated_in_DFT": [{"between": "two O sites", "length_Å": 2.84, "saddle_above_the_lowest_form_eV": 0.75}, {"between": "two O sites", "length_Å": 2.73, "saddle_above_the_lowest_form_eV": 0.94}], "neighbours_of_the_moving_ion": {"at_the_limiting_saddle": "2 Sc at 1.92 Å and 4 O at 2.66 to 3.03 Å", "nearest_other_atom_there": "Sc at 2.93 Å", "nearest_Sc_there_had_they_not_moved": "1.64 to 1.75 Å", "nearest_Sc_when_it_is_on_its_lattice_site": "4 at 2.08 to 2.16 Å"}, "by_the_learned_potential_alone": {"barrier_without_size_correction_eV": 1.07, "energies_along_the_limiting_hop_without_size_correction_eV": [0.0, 0.26, 0.78, 1.07, 0.83, 0.31, 0.01], "limiting_hop_bows_by_Å": 0.3}}, "ground_state": {"method": "r²SCAN", "program": "our DFT code", "energy_above_hull_meV_per_atom": 0, "magnetic_order": "none"}, "notes_on_the_results": {"notes": ["The potential's own values and the neighbours at the saddle come from structures that the learned potential PET-MAD relaxed and DFT didn't. The potential was trained on r²SCAN, and has no notion of charge.", "For the vacancy and the saddle, DFT's energy is that of a structure which the potential relaxed and DFT didn't, since DFT's forces on it were already small.", "The barrier isn't corrected for the strain between the defect and its periodic copies, which is often worth 0.1 eV. The potential's correction, from a cell of 320 atoms (17.0 Å), wasn't applied, since its energies, on structures that it relaxed and DFT didn't, shift there against each other by up to 0.09 eV, which for an anion's vacancy may come from a change of its charge in the potential, and not from strain. By a sum over point charges, the charge's interaction with its copies makes the barrier too high by about 0.5 eV divided by the static permittivity, which wasn't calculated.", "For comparison, r²SCAN by our DFT code puts the limiting saddle 0.97 eV above the same form of the vacancy, in the same supercell, where HSE06 has 0.94. The semilocal functional's forces were already small for the vacancy and the saddle, which it left as the potential had relaxed them.", "On the vacancy and the saddle as the potential had relaxed them, HSE06 found forces of 0.08 and 0.08 eV/Å (rms), so small that the gain from relaxing was only estimated.", "In the supercell the potential has 1.07 eV for the saddle that limits its own easiest path, and on the same structures, with no atom moved, a second potential, PET-OMat, has 1.09 eV.", "The search follows a limited number of forms and hops, and can miss a lower path. Of 7 candidate hops, 6 were followed to a saddle.", "The remaining notes are on the crystal's structure and ground state.", "Only estimates put some other structures of this formula higher, so one may still be lower. They rest partly on a stored DFT result in ABINIT's r²SCAN, shifted by a fit to the scale of our DFT code's r²SCAN, and partly on a structure that a learned potential relaxed, and DFT didn't."]}, "run_times": {"this_property": ["Our DFT code, HSE06 single point, 5 runs: from 13 s (40 atoms, 2×2×2 k-mesh) to 44 s (79 atoms, 1 k-point, charged cell) on 16 vCPUs (AMD EPYC), summing to 2.9 min.", "Our DFT code, r²SCAN single point, 4 runs: from 6 s (40 atoms, 2×2×2 k-mesh) to 17 s (79 atoms, 1 k-point, charged cell) on 4 vCPUs (AMD EPYC), summing to 49 s.", "The learned potential PET-MAD, relaxations and nudged elastic bands for a vacancy's hops (79 atoms, at least 6 paths, minima and saddles relaxed again with 319 atoms): 6.4 min on 16 vCPUs (AMD EPYC).", "The learned potential PET-MAD, finite-difference Hessian to precondition DFT's steps, 3 runs (79 atoms): 63 to 73 s each on 4 vCPUs (AMD EPYC), summing to 3.4 min.", "Together these used 2.8 vCPU-hours."]}}